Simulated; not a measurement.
{"film": "amorphous In–Ga–Zn oxide (In:Ga:Zn = 2:3:1)", "defect": "an oxygen vacancy", "method": "Plane-wave PAW DFT in VASP 6.6.1, with the potentials In_d, Ga_d_GW, Zn, O and H, at 450 eV, in a periodic amorphous cell of about 72 metal atoms, made self-consistent at the one k-point (¼, ¼, ¼). Each run begins with a rough one in PBEsol, which in a charged cell gives a BRMIX warning, as it starts from neutral atoms. Every run is a single point at a structure that r²SCAN relaxed in our DFT code, in a cell that a learned potential had quenched. A defect's structure is a minimum from a search about one site. It needn't be the lowest there, nor its charge the stable one. The cell has one defect for about 100 O, and a uniform background cancels any charge. Its O are matched to the perfect film's by the least movement, which also names any vacant site, and a distance from the defect is from the nearest of that site and its H. The O K edge is the absorption of X-rays by one O's 1s electron, in the dipole approximation, as the mean of three polarisations. The cell is made self-consistent, without spin, with a whole 1s electron or half of one taken from that O and from the cell, in the meta-GGA r²SCAN or LAK. With that density held, the empty levels are found at four special k-points. A line's energy is its level, plus the cost in total energy of the whole hole in the same functional, plus one constant for each method, which puts crystalline ZnO's highest peak at 537.6 eV, the median of seven published spectra, which span 1.1 eV. Lines are Gaussians, 1 eV wide at half height, and there are no vibrations or excitations of a second electron. Everything is for 528 to 548 eV. The edge is where the cross-section first reaches 0.25 Mb, the mean energy is weighted by it, and a peak is a maximum that stands out by 3% of the highest. An initial-state shift is the depth of r²SCAN's 1s level with no hole, less the mean in the perfect cell. For that, the levels of the half of the atoms that lie furthest from the defect are aligned with the perfect cell's. The O is the hydroxyl's, or at a vacancy the one within 4 Å whose level the vacancy changes most, up or down. It's compared with the O at the same site of the perfect film. A film's spectrum would be the mean over all its O. The initial-state shifts aren't corrected for the charged defect's periodic images or background. In, Ga and Zn count as bonded to O within 2.65, 2.35 and 2.5 Å, and to H within 2.45, 2.2 and 2.25, and H to O within 1.3.", "film's_making": "The film is modelled by 8 cubic, periodic and stoichiometric cells of 174 atoms, with no surface and no hydrogen of their own. A learned potential cooled each from a melt, at 10 K/ps from 1,900 to 700 K, at no pressure. r²SCAN relaxed the cells to zero pressure, though a cube keeps a shear stress of about 1 GPa, and aged them: it put a vacancy (neutral, and +2) or a proton at each O, or a hydride beside each metal atom, relaxed, undid that and relaxed again, and kept any form that was over 0.04 eV lower with no O–O or metal–metal bond. A wider search can still find lower ones. A sputtered or ALD film isn't made so, and its structure may differ.", "known_errors": "At three sites in r²SCAN with a whole hole, a 3×3×3 mesh in place of the four k-points changed the cross-section by 1% on average, and moved the edge and peaks by at most 0.1 eV, though a faint peak can come or go. No larger cell was tried, and no second code has repeated a spectrum.", "lab_check": "Six measured peaks of crystalline β-Ga₂O₃, In₂O₃ and Mg(OH)₂ were compared with our nearest ones. On the scale that we had fixed beforehand, from the highest peaks of ZnO and MgO, r²SCAN's with a whole hole were 1.0 eV off on average, or 30% of the peaks' spacing, which misses our bar of 15%. That matched different peaks of MgO, so after seeing the spectra we set the scale here on ZnO alone. On it the miss is 0.5 eV (15%) with a whole hole in either functional, which is no fresh test. Half a hole does as well on the oxides, but gives no separate first peak in the hydroxide. The heights weren't checked, and we found no measured spectrum of a film like these or of a defect.", "series": "O K edges: oxygen vacancies in amorphous In–Ga–Zn oxide (In:Ga:Zn = 2:3:1)", "cell": {"name": "cell 5, site 133", "atoms_with_no_defect": "In24 Ga36 Zn12 O102", "side_Å": 12.95, "film's_density_g/cm³": 5.81}, "charge": "+2", "metals_about_the_vacant_site_in_the_perfect_film": "In2GaZn", "atoms_within_4_Å_of_the_defect_or_described_below,_by_their_numbers_in_this_cell,_xyz_in_Å": "the vacant site: 0.00 0.00 0.00; In 16: 0.73 -1.59 1.43; Zn 68: -0.23 1.74 1.55; O 143: 0.87 0.37 2.32; O 91: -1.90 -1.37 1.00; O 95: 2.45 -0.63 0.49; O 81: 0.13 -2.72 -0.21; O 138: -2.08 -0.38 -1.90; O 105: -2.02 1.98 0.50; In 10: -2.88 0.14 -0.03; Ga 47: 2.68 -0.07 -1.23; O 149: 0.25 3.01 0.22; O 127: 1.75 0.97 -2.35; Ga 26: 2.78 0.74 1.81; O 74: -0.83 2.58 -2.34; O 82: 2.96 2.12 0.59; Ga 46: -1.36 3.38 -0.70; O 137: 2.58 -1.73 -2.14; In 2: -1.76 -3.46 0.13; Ga 39: 1.00 2.54 -2.77; In 5: 1.09 -3.19 -2.03", "O": "atom 95", "is": "the most changed O within 4 Å", "neighbours_(and_how_many_O_each_metal_has)": "Ga at 1.82 Å (4 O), Ga at 1.93 Å (5 O), In at 2.19 Å (5 O), Zn at 2.31 Å (5 O)", "from_the_defect_Å": 2.58, "in_the_perfect_film": "Ga at 1.88 Å (4 O), Ga at 1.93 Å (5 O), Zn at 2.17 Å (5 O), In at 2.29 Å (6 O)", "moved_from_there_Å": 0.17, "initial-state_shift_in_r²SCAN_eV": -0.09, "of_which_the_change_from_the_perfect_film_eV": 0.54, "absorption_in_the_perfect_film": {"cross-section_in_Mb_at_every_0.5_eV_from_528_eV": {"r²SCAN, whole hole": "0.00 0.00 0.00 0.00 0.00 0.01 0.04 0.09 0.17 0.29 0.49 0.69 0.80 0.93 0.97 0.93 0.88 0.75 0.65 0.73 0.88 0.88 0.80 0.77 0.76 0.68 0.62 0.61 0.60 0.53 0.41 0.35 0.35 0.36 0.38 0.38 0.36 0.34 0.31 0.32 0.33", "r²SCAN, half a hole": "0.00 0.00 0.00 0.00 0.01 0.04 0.07 0.12 0.20 0.30 0.43 0.57 0.72 0.81 0.87 0.97 1.01 0.85 0.78 0.91 1.00 0.97 0.90 0.88 0.90 0.91 0.90 0.88 0.82 0.65 0.52 0.49 0.50 0.51 0.49 0.44 0.41 0.38 0.39 0.40 0.38", "LAK, whole hole": "0.00 0.00 0.00 0.00 0.00 0.01 0.04 0.09 0.17 0.30 0.49 0.67 0.77 0.90 0.96 0.92 0.85 0.72 0.63 0.72 0.85 0.86 0.77 0.73 0.70 0.65 0.60 0.60 0.58 0.52 0.42 0.36 0.35 0.36 0.38 0.38 0.35 0.33 0.31 0.32 0.32"}, "peaks_in_eV_(and_Mb)": {"r²SCAN, whole hole": "534.9 (0.98), 538.2 (0.90), 545.2 (0.39)", "r²SCAN, half a hole": "535.8 (1.02), 538.1 (1.01), 540.3 (0.91)", "LAK, whole hole": "535.0 (0.96), 538.2 (0.87), 545.2 (0.38)"}, "edge_eV": {"r²SCAN, whole hole": 532.36, "r²SCAN, half a hole": 532.27, "LAK, whole hole": 532.32}, "mean_energy_eV": {"r²SCAN, whole hole": 538.88, "r²SCAN, half a hole": 539.29, "LAK, whole hole": 538.89}}, "absorption_with_the_defect": {"cross-section_in_Mb_at_every_0.5_eV_from_528_eV": {"r²SCAN, whole hole": "0.00 0.00 0.00 0.00 0.00 0.00 0.02 0.07 0.16 0.29 0.46 0.67 0.89 0.95 0.98 0.86 0.69 0.65 0.65 0.76 0.88 0.94 0.89 0.77 0.68 0.67 0.65 0.57 0.51 0.50 0.49 0.43 0.39 0.37 0.37 0.38 0.38 0.39 0.37 0.32 0.29", "r²SCAN, half a hole": "0.00 0.00 0.00 0.00 0.00 0.02 0.05 0.11 0.20 0.30 0.40 0.55 0.72 0.88 0.98 0.90 0.77 0.71 0.75 0.88 1.00 1.05 1.00 0.90 0.85 0.86 0.86 0.80 0.75 0.70 0.61 0.54 0.50 0.49 0.49 0.47 0.48 0.48 0.41 0.35 0.35", "LAK, whole hole": "0.00 0.00 0.00 0.00 0.00 0.01 0.03 0.09 0.19 0.32 0.49 0.70 0.86 0.88 0.90 0.79 0.66 0.62 0.64 0.76 0.87 0.91 0.86 0.73 0.64 0.62 0.61 0.55 0.49 0.49 0.49 0.43 0.39 0.38 0.38 0.39 0.38 0.38 0.36 0.31 0.29"}, "peaks_in_eV_(and_Mb)": {"r²SCAN, whole hole": "534.9 (0.98), 538.5 (0.94)", "r²SCAN, half a hole": "535.0 (0.98), 538.5 (1.05)", "LAK, whole hole": "534.9 (0.90), 538.5 (0.91)"}, "edge_eV": {"r²SCAN, whole hole": 532.35, "r²SCAN, half a hole": 532.27, "LAK, whole hole": 532.24}, "mean_energy_eV": {"r²SCAN, whole hole": 539.0, "r²SCAN, half a hole": 539.4, "LAK, whole hole": 538.98}}, "change_from_the_perfect_film_eV": {"edge": {"r²SCAN, whole hole": -0.01, "r²SCAN, half a hole": 0.0, "LAK, whole hole": -0.09}, "mean energy": {"r²SCAN, whole hole": 0.12, "r²SCAN, half a hole": 0.11, "LAK, whole hole": 0.09}}, "run_times": ["r²SCAN ground state, with core levels and field gradients, in VASP, 2 runs (173 to 174 atoms): 705 to 768 s each on 16 vCPUs (AMD EPYC, Intel Xeon).", "r²SCAN single point with a core hole, and its absorption at that density, in VASP, 2 runs (173 to 174 atoms): 2,317 to 2,371 s each on 16 vCPUs (AMD EPYC, Intel Xeon).", "r²SCAN single point with half a core hole, and its absorption at that density, in VASP, 2 runs (173 to 174 atoms): 1,635 to 2,588 s each on 16 vCPUs (AMD EPYC).", "LAK single point with a core hole, and its absorption at that density, in VASP, 2 runs (173 to 174 atoms): 2,165 to 2,793 s each on 16 vCPUs (AMD EPYC, Intel Xeon).", "LAK ground state, with core levels and field gradients, in VASP, 2 runs (173 to 174 atoms): 838 to 1,080 s each on 16 vCPUs (AMD EPYC, Intel Xeon)."]}